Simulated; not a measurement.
{"formula": "K3Pm2SmO6", "space_group": "C2/m", "property": "band gap", "method": {"name": "HSE06, without phonons or spin–orbit coupling", "program": "our DFT code", "known_error": "In our tests on crystals other than halides to which it gave 4 to 6 eV, HSE06 missed 14 measured band gaps by 0.4 eV on average, nearly always too narrow, and 28 edges of absorption by as much, either way."}, "notes": ["Real 4f levels can lie within the gap, and absorb light below it.", "Coordinates of k are in the reciprocal axes of the conventional cell.", "The remaining notes are on the crystal's structure and ground state.", "Pm and Sm are calculated as trivalent, with their 4f electrons held in the core, so those moments and levels are left out. Their PAW files are pslibrary's, regenerated with an added f projector that was set by agreement with VASP.", "Sm's empty 4f level may really lie below the conduction band, and narrow the gap."], "values": {"band_gap_eV": 5.23, "gap_type": "indirect", "valence_top_at": "Γ", "conduction_bottom_at": "zone-boundary point k = (0, 1, 0)", "least_direct_gap_eV": 5.33, "least_direct_gap_at": "zone-boundary point k = (0.5, 0.5, −0.5)"}, "structure": {"cell": {"a": 6.2, "b": 10.738, "c": 6.564, "beta": 108.35}, "sites": [["K", "2a", 0, 0, 0], ["K", "4g", 0, 0.3337, 0], ["Pm", "4h", 0, 0.1667, 0.5], ["Sm", "2d", 0, 0.5, 0.5], ["O", "4i", 0.2325, 0, 0.6913], ["O", "8j", 0.2294, 0.3343, 0.6914]], "relaxed_in": "r²SCAN", "starting_structure": "a calculated one from the Alexandria database"}, "ground_state": {"method": "r²SCAN", "program": "our DFT code", "energy_above_hull_meV_per_atom": 0, "band_gap_eV": 4.2, "magnetic_order_without_4f_moments": "none"}, "run_times": {"this_property": ["Our DFT code, HSE06 single point with band energies (12 atoms, 3×3×3 k-mesh, bands at 7 k-points): 2.5 min on 16 vCPUs (Intel Xeon)."]}}